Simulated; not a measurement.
{"formula": "LaNiAu", "space_group": "P2_1/c", "property": "electric field gradients and quadrupole couplings", "method": {"name": "r²SCAN", "program": "our DFT code", "known_error": "These runs use's own PAW data, which differ from the ground state's."}, "notes": ["The gradients are for atoms at rest. Vzz is the tensor's principal value of largest size. A coupling is the size of eQVzz/h, for the isotope's tabulated quadrupole moment Q (Stone, IAEA, INDC(NDS)-0833, 2021).", "Spin–orbit coupling is left out, which can move the gradients at and beside Au. In our tests it moved some heavy elements' by next to nothing, and Bi's in Bi₂Se₃ by over half."], "caution": "Some of these results are doubtful; see the notes after them.", "values": {"sites": {"La": {"Vzz_1e21_V_per_m2": -6.91, "asymmetry": 0.29, "isotope": "139La", "quadrupole_coupling_size_MHz": 34.4, "highest_NQR_line_MHz": 7.31}, "Ni": {"Vzz_1e21_V_per_m2": 5.79, "asymmetry": 0.49, "isotope": "61Ni", "quadrupole_coupling_size_MHz": 22.7, "highest_NQR_line_MHz": 11.8}, "Au": {"Vzz_1e21_V_per_m2": 23.7, "asymmetry": 0.44, "Vzz_axis": "at 86° to its shortest bond (to Ni)", "isotope": "197Au", "quadrupole_coupling_size_MHz": 314, "highest_NQR_line_MHz": 162}}}, "structure": {"cell": {"a": 6.3, "b": 5.517, "c": 7.664, "beta": 111.75}, "sites": [["La", "4e", 0.1943, 0.1093, 0.3754], ["Ni", "4e", 0.1718, 0.6138, 0.5286], ["Au", "4e", 0.4045, 0.5938, 0.3004]], "relaxed_in": "r²SCAN", "starting_structure": "a calculated one from the Alexandria database"}, "ground_state": {"method": "r²SCAN", "program": "our DFT code", "energy_above_hull_meV_per_atom": 68, "magnetic_order": "none"}, "notes_on_the_results": {"notes": ["By Löwdin's projections in our DFT code, Au's d orbitals hold 9.63 electrons, and dxy + dx²−y² − (dxz + dyz)/2 − dz² is 0.00, with z along the axis of Vzz. These counts move charge from anions to cations, so they compare only between sites with like neighbours, and to about 0.03 electron. A positive imbalance makes Vzz more positive, but uneven p orbitals, which aren't counted, often outweigh it.", "The gradient at Au is less sure than the known error says. Those of linear gold(I) were 11 to 38% too small, and those of square-planar gold(III) up to 1.9 mm/s off, most of all where the measured one is near zero.", "The gradient at Ni is less sure than the known error says. In our repeats of gradients over 0.3 × 10²¹ V/m² that passed our other checks, our DFT code's and VASP's sizes differed by over a quarter at 17 of 48 sites of Ni, against 4% of the sites of most other elements.", "At La and Ni, a coarser mesh of k-points may change the gradient by up to a quarter, or by 0.04 × 10²¹ V/m² where it is small."]}, "run_times": {"this_property": ["Our DFT code, r²SCAN single point with electric field gradients (12 atoms, 756 k-points): 70 s on 16 vCPUs (Intel Xeon).", "Our DFT code, r²SCAN single point with electric field gradients on a coarser k-mesh as a check (12 atoms, 350 k-points): 86 s on 4 vCPUs (Intel Xeon).", "Our DFT code, r²SCAN single point (12 atoms, 350 k-points): 28 s on 16 vCPUs (Intel Xeon).", "Together these used 32 vCPU-minutes."]}}